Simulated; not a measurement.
{"material": "amorphous Sc₀.₆Nd₀.₄O₁.₅ on 4H-SiC", "family": "amorphous insulators on GaN and silicon carbide", "design": {"channel": "4H-SiC", "host": "Sc", "guest": "Nd", "share": 0.4, "nitrogen": 0}, "what": "one periodic stack of amorphous Sc₀.₆Nd₀.₄O₁.₅ and 4H-SiC(0001), with two interfaces", "formula": "Nd15Sc23C120H24O69Si120", "method": "Quenched from the melt with the learned potential PET-MAD, and partly relaxed in r²SCAN (our DFT code) with the channel's inner planes held. The barriers use this stack's line-up, HSE06 edges for the channel, and dielectric-dependent PBE0 edges for the vibrating glass. The channel is two mirrored halves, whose backs are capped with hydrogen and face each other across a gap.", "check_against_measurements": {"summary": "Barriers for holes were compared with 18 photoemission values from three groups, mostly of simple oxides on GaN. A change of insulator within one group's values was 0.63 eV off, against 1.03 eV for predicting no change, but among the metal oxides alone it was hardly better than predicting no change. Barriers for electrons failed the same check (1.6 eV off, no better than no change), and oxynitrides, the interface's own dipole and the other properties are unchecked.", "properties": {"barrier for holes": {"bar": "missed, with an error in a change of 0.63 eV, where 0.5 was allowed and predicting no change gives 1.03", "least_change_taken_as_resolved": "0.65 eV"}}, "failed": {"barrier for electrons": "an error in a change of 1.63 eV, against a bar of 0.50 and 1.60 for predicting no change"}}, "known_limit": "Against 12 measured cases on GaN and SiC, ten of this method's conduction edges were within about 0.8 eV, as often high as low. MgO's was about 3 eV too low, and that of an oxide of Al and Ti 1.5 eV too high. So a change in the barrier for electrons between insulators was no better than predicting none. Where our DFT code holds a lanthanide's 4f shell in the core, it uses pslibrary's PAW files with an added f projector. That projector was set by agreement with VASP, so a repeat in VASP isn't wholly independent.", "caveats": ["The learned potential treated Nd as La. DFT has Nd with its 4f shell in the core, so the edges leave out any 4f levels.", "By our own rule, a cell is partly crystallised if its cations' strongest Bragg peak is over half a perfect crystal's. Glassy ones have 0.15 to 0.4 of it, and some lie between.", "The hybrid's gaps of these glasses can miss those of real films by about 2 eV either way. Silica's is 9.9 eV against a measured 8.9 (Afanas'ev and Stesmans, 2000), and MgO's barriers on GaN are 2.3 eV for holes and 0.1 for electrons, against a measured 1.2 and 2.8 (Supardan and colleagues, 2019)."], "quench_ps": 13.8, "partly_crystallised": false, "strongest_bragg_peak_of_the_cations": 0.204, "barriers_ev": {"electrons": 0.111, "holes": 2.288}, "r2scan_gap_at_one_k_point_ev": 2.478, "largest_force_left_ev_angstrom": 0.035, "structure_from_learned_potential": {"lattice_angstrom": [[9.228, 5.328, 0.0], [-9.228, 5.328, 0.0], [0.0, 0.0, 46.073]], "sites_fractional": [["Si", 0.0003, 0.4997, 0.5935], ["Si", 0.1649, 0.8317, 0.5959], ["Si", 0.0036, 0.0051, 0.598], ["Si", 0.1685, 0.335, 0.5947], ["Si", 0.3371, 0.6702, 0.5954], ["Si", 0.3337, 0.163, 0.5932], ["Si", 0.4992, 0.4994, 0.5937], ["Si", 0.6677, 0.8343, 0.5948], ["Si", 0.501, 0.0004, 0.5951], ["Si", 0.6667, 0.3365, 0.5945], ["Si", 0.8329, 0.6694, 0.5934], ["Si", 0.8365, 0.1688, 0.5958], ["C", 0.1687, 0.6672, 0.5815], ["C", 0.3333, 0.9961, 0.581], ["C", 0.1676, 0.1679, 0.5815], ["C", 0.3341, 0.5025, 0.5814], ["C", 0.5018, 0.8351, 0.5814], ["C", 0.4999, 0.3336, 0.5805], ["C", 0.6653, 0.6673, 0.5806], ["C", 0.8354, 0.001, 0.5825], ["C", 0.6677, 0.1683, 0.5819], ["C", 0.8341, 0.5019, 0.5809], ["C", 0.0011, 0.8371, 0.5821], ["C", 0.0013, 0.3334, 0.5809], ["Si", 0.1673, 0.6671, 0.5403], ["Si", 0.3332, 0.9988, 0.5402], ["Si", 0.1661, 0.1665, 0.5404], ["Si", 0.3332, 0.5005, 0.5402], ["Si", 0.5001, 0.8337, 0.5403], ["Si", 0.5, 0.3334, 0.5398], ["Si", 0.6664, 0.667, 0.5398], ["Si", 0.8341, 0.0002, 0.5409], ["Si", 0.6667, 0.1667, 0.5405], ["Si", 0.8334, 0.5002, 0.5399], ["Si", 0.0005, 0.8348, 0.5407], ["Si", 0.0001, 0.333, 0.5401], ["C", 0.1667, 0.5, 0.5266], ["C", 0.3333, 0.8333, 0.5266], ["C", 0.1667, 1.0, 0.5266], ["C", 0.3333, 0.3333, 0.5266], ["C", 0.5, 0.6667, 0.5266], ["C", 0.5, 0.1667, 0.5266], ["C", 0.6667, 0.5, 0.5266], ["C", 0.8333, 0.8333, 0.5266], ["C", 0.6667, 1.0, 0.5266], ["C", 0.8333, 0.3333, 0.5266], ["C", 0.0, 0.6667, 0.5266], ["C", 0.0, 0.1667, 0.5266], ["Si", 0.1667, 0.5, 0.4855], ["Si", 0.3333, 0.8333, 0.4855], ["Si", 0.1667, 1.0, 0.4855], ["Si", 0.3333, 0.3333, 0.4855], ["Si", 0.5, 0.6667, 0.4855], ["Si", 0.5, 0.1667, 0.4855], ["Si", 0.6667, 0.5, 0.4855], ["Si", 0.8333, 0.8333, 0.4855], ["Si", 0.6667, 1.0, 0.4855], ["Si", 0.8333, 0.3333, 0.4855], ["Si", 0.0, 0.6667, 0.4855], ["Si", 0.0, 0.1667, 0.4855], ["C", 0.1667, 0.6667, 0.4718], ["C", 0.3333, 0.0, 0.4718], ["C", 0.1667, 0.1667, 0.4718], ["C", 0.3333, 0.5, 0.4718], ["C", 0.5, 0.8333, 0.4718], ["C", 0.5, 0.3333, 0.4718], ["C", 0.6667, 0.6667, 0.4718], ["C", 0.8333, 0.0, 0.4718], ["C", 0.6667, 0.1667, 0.4718], ["C", 0.8333, 0.5, 0.4718], ["C", 0.0, 0.8333, 0.4718], ["C", 0.0, 0.3333, 0.4718], ["Si", 0.1667, 0.6667, 0.4308], ["Si", 0.3333, 0.0, 0.4308], ["Si", 0.1667, 0.1667, 0.4308], ["Si", 0.3333, 0.5, 0.4308], ["Si", 0.5, 0.8333, 0.4308], ["Si", 0.5, 0.3333, 0.4308], ["Si", 0.6667, 0.6667, 0.4308], ["Si", 0.8333, 0.0, 0.4308], ["Si", 0.6667, 0.1667, 0.4308], ["Si", 0.8333, 0.5, 0.4308], ["Si", 0.0, 0.8333, 0.4308], ["Si", 0.0, 0.3333, 0.4308], ["C", 1.0, 0.5, 0.4173], ["C", 0.1667, 0.8333, 0.4173], ["C", 0.0, 0.0, 0.4173], ["C", 0.1667, 0.3333, 0.4173], ["C", 0.3333, 0.6667, 0.4173], ["C", 0.3333, 0.1667, 0.4173], ["C", 0.5, 0.5, 0.4173], ["C", 0.6667, 0.8333, 0.4173], ["C", 0.5, 1.0, 0.4173], ["C", 0.6667, 0.3333, 0.4173], ["C", 0.8333, 0.6667, 0.4173], ["C", 0.8333, 0.1667, 0.4173], ["Si", 1.0, 0.5, 0.3762], ["Si", 0.1667, 0.8333, 0.3762], ["Si", 0.0, 0.0, 0.3762], ["Si", 0.1667, 0.3333, 0.3762], ["Si", 0.3333, 0.6667, 0.3762], ["Si", 0.3333, 0.1667, 0.3762], ["Si", 0.5, 0.5, 0.3762], ["Si", 0.6667, 0.8333, 0.3762], ["Si", 0.5, 1.0, 0.3762], ["Si", 0.6667, 0.3333, 0.3762], ["Si", 0.8333, 0.6667, 0.3762], ["Si", 0.8333, 0.1667, 0.3762], ["C", 0.1667, 0.6667, 0.3625], ["C", 0.3333, 0.0, 0.3625], ["C", 0.1667, 0.1667, 0.3625], ["C", 0.3333, 0.5, 0.3625], ["C", 0.5, 0.8333, 0.3625], ["C", 0.5, 0.3333, 0.3625], ["C", 0.6667, 0.6667, 0.3625], ["C", 0.8333, 0.0, 0.3625], ["C", 0.6667, 0.1667, 0.3625], ["C", 0.8333, 0.5, 0.3625], ["C", 0.0, 0.8333, 0.3625], ["C", 0.0, 0.3333, 0.3625], ["H", 0.1667, 0.6667, 0.3393], ["H", 0.3333, 0.0, 0.3393], ["H", 0.1667, 0.1667, 0.3393], ["H", 0.3333, 0.5, 0.3393], ["H", 0.5, 0.8333, 0.3393], ["H", 0.5, 0.3333, 0.3393], ["H", 0.6667, 0.6667, 0.3393], ["H", 0.8333, 0.0, 0.3393], ["H", 0.6667, 0.1667, 0.3393], ["H", 0.8333, 0.5, 0.3393], ["H", 0.0, 0.8333, 0.3393], ["H", 0.0, 0.3333, 0.3393], ["Si", 0.0023, 0.5059, 0.0005], ["Si", 0.1646, 0.8362, 0.0004], ["Si", 1.0, 0.0064, 0.9994], ["Si", 0.1693, 0.3387, 0.9976], ["Si", 0.3354, 0.6736, 0.9989], ["Si", 0.3344, 0.1643, 0.9998], ["Si", 0.4979, 0.4994, 0.9989], ["Si", 0.6673, 0.8359, 0.9997], ["Si", 0.5061, 0.0078, 0.0], ["Si", 0.6664, 0.3383, 0.0011], ["Si", 0.8352, 0.6789, 0.0021], ["Si", 0.8344, 0.171, 0.9999], ["C", 0.168, 0.6708, 0.0135], ["C", 0.335, 0.9996, 0.0137], ["C", 0.1685, 0.1714, 0.0123], ["C", 0.3334, 0.5042, 0.0125], ["C", 0.5022, 0.8383, 0.0131], ["C", 0.4987, 0.3343, 0.0136], ["C", 0.6634, 0.6679, 0.0137], ["C", 0.8334, 0.0037, 0.0134], ["C", 0.6703, 0.1733, 0.0141], ["C", 0.8346, 0.5069, 0.0135], ["C", 0.0027, 0.8422, 0.0145], ["C", 0.0023, 0.3373, 0.0126], ["Si", 0.1672, 0.6674, 0.0546], ["Si", 0.3336, 0.9997, 0.0546], ["Si", 0.1669, 0.1677, 0.054], ["Si", 0.3331, 0.5005, 0.054], ["Si", 0.5002, 0.834, 0.0543], ["Si", 0.4994, 0.3335, 0.0546], ["Si", 0.6654, 0.6666, 0.0547], ["Si", 0.8333, 0.0005, 0.0545], ["Si", 0.6672, 0.1675, 0.0549], ["Si", 0.8335, 0.5011, 0.0548], ["Si", 0.0008, 0.8354, 0.0551], ["Si", 0.0009, 0.3339, 0.0542], ["C", 0.1667, 0.5, 0.0682], ["C", 0.3333, 0.8333, 0.0682], ["C", 0.1667, 1.0, 0.0682], ["C", 0.3333, 0.3333, 0.0682], ["C", 0.5, 0.6667, 0.0682], ["C", 0.5, 0.1667, 0.0682], ["C", 0.6667, 0.5, 0.0682], ["C", 0.8333, 0.8333, 0.0682], ["C", 0.6667, 1.0, 0.0682], ["C", 0.8333, 0.3333, 0.0682], ["C", 0.0, 0.6667, 0.0682], ["C", 0.0, 0.1667, 0.0682], ["Si", 0.1667, 0.5, 0.1093], ["Si", 0.3333, 0.8333, 0.1093], ["Si", 0.1667, 1.0, 0.1093], ["Si", 0.3333, 0.3333, 0.1093], ["Si", 0.5, 0.6667, 0.1093], ["Si", 0.5, 0.1667, 0.1093], ["Si", 0.6667, 0.5, 0.1093], ["Si", 0.8333, 0.8333, 0.1093], ["Si", 0.6667, 1.0, 0.1093], ["Si", 0.8333, 0.3333, 0.1093], ["Si", 0.0, 0.6667, 0.1093], ["Si", 0.0, 0.1667, 0.1093], ["C", 0.1667, 0.6667, 0.123], ["C", 0.3333, 0.0, 0.123], ["C", 0.1667, 0.1667, 0.123], ["C", 0.3333, 0.5, 0.123], ["C", 0.5, 0.8333, 0.123], ["C", 0.5, 0.3333, 0.123], ["C", 0.6667, 0.6667, 0.123], ["C", 0.8333, 0.0, 0.123], ["C", 0.6667, 0.1667, 0.123], ["C", 0.8333, 0.5, 0.123], ["C", 0.0, 0.8333, 0.123], ["C", 0.0, 0.3333, 0.123], ["Si", 0.1667, 0.6667, 0.164], ["Si", 0.3333, 0.0, 0.164], ["Si", 0.1667, 0.1667, 0.164], ["Si", 0.3333, 0.5, 0.164], ["Si", 0.5, 0.8333, 0.164], ["Si", 0.5, 0.3333, 0.164], ["Si", 0.6667, 0.6667, 0.164], ["Si", 0.8333, 0.0, 0.164], ["Si", 0.6667, 0.1667, 0.164], ["Si", 0.8333, 0.5, 0.164], ["Si", 0.0, 0.8333, 0.164], ["Si", 0.0, 0.3333, 0.164], ["C", 1.0, 0.5, 0.1775], ["C", 0.1667, 0.8333, 0.1775], ["C", 0.0, 0.0, 0.1775], ["C", 0.1667, 0.3333, 0.1775], ["C", 0.3333, 0.6667, 0.1775], ["C", 0.3333, 0.1667, 0.1775], ["C", 0.5, 0.5, 0.1775], ["C", 0.6667, 0.8333, 0.1775], ["C", 0.5, 1.0, 0.1775], ["C", 0.6667, 0.3333, 0.1775], ["C", 0.8333, 0.6667, 0.1775], ["C", 0.8333, 0.1667, 0.1775], ["Si", 1.0, 0.5, 0.2186], ["Si", 0.1667, 0.8333, 0.2186], ["Si", 0.0, 0.0, 0.2186], ["Si", 0.1667, 0.3333, 0.2186], ["Si", 0.3333, 0.6667, 0.2186], ["Si", 0.3333, 0.1667, 0.2186], ["Si", 0.5, 0.5, 0.2186], ["Si", 0.6667, 0.8333, 0.2186], ["Si", 0.5, 1.0, 0.2186], ["Si", 0.6667, 0.3333, 0.2186], ["Si", 0.8333, 0.6667, 0.2186], ["Si", 0.8333, 0.1667, 0.2186], ["C", 0.1667, 0.6667, 0.2323], ["C", 0.3333, 0.0, 0.2323], ["C", 0.1667, 0.1667, 0.2323], ["C", 0.3333, 0.5, 0.2323], ["C", 0.5, 0.8333, 0.2323], ["C", 0.5, 0.3333, 0.2323], ["C", 0.6667, 0.6667, 0.2323], ["C", 0.8333, 0.0, 0.2323], ["C", 0.6667, 0.1667, 0.2323], ["C", 0.8333, 0.5, 0.2323], ["C", 0.0, 0.8333, 0.2323], ["C", 0.0, 0.3333, 0.2323], ["H", 0.1667, 0.6667, 0.2555], ["H", 0.3333, 0.0, 0.2555], ["H", 0.1667, 0.1667, 0.2555], ["H", 0.3333, 0.5, 0.2555], ["H", 0.5, 0.8333, 0.2555], ["H", 0.5, 0.3333, 0.2555], ["H", 0.6667, 0.6667, 0.2555], ["H", 0.8333, 0.0, 0.2555], ["H", 0.6667, 0.1667, 0.2555], ["H", 0.8333, 0.5, 0.2555], ["H", 0.0, 0.8333, 0.2555], ["H", 0.0, 0.3333, 0.2555], ["Nd", 0.9724, 0.8138, 0.8694], ["Sc", 0.7884, 0.9105, 0.7009], ["O", 0.1726, 0.93, 0.9077], ["O", 0.1587, 0.8258, 0.6311], ["O", 0.3026, 0.9489, 0.7991], ["Nd", 0.9011, 0.5788, 0.6658], ["O", 0.8558, 0.077, 0.7861], ["O", 0.845, 0.701, 0.9669], ["O", 0.9171, 0.9531, 0.9056], ["Sc", 0.164, 0.5164, 0.6531], ["O", 0.8344, 0.1579, 0.9068], ["O", 0.4337, 0.1007, 0.7291], ["O", 0.1464, 0.7817, 0.8461], ["Sc", 0.2842, 0.0196, 0.7604], ["Sc", 0.6106, 0.2987, 0.7115], ["O", 0.8197, 0.668, 0.6288], ["O", 0.9105, 0.5945, 0.7839], ["O", 0.6805, 0.0198, 0.685], ["O", 0.1112, 0.0723, 0.8524], ["O", 0.7426, 0.7996, 0.7399], ["O", 0.5238, 0.3287, 0.8377], ["O", 0.4993, 0.8508, 0.7514], ["O", 0.6633, 0.3405, 0.6302], ["Sc", 0.6843, 0.1847, 0.6537], ["O", 0.5521, 0.1571, 0.9034], ["O", 0.8316, 0.1701, 0.9638], ["O", 0.9996, 0.5127, 0.9647], ["O", 0.0018, 0.4993, 0.6292], ["Sc", 0.9737, 0.1292, 0.8755], ["Nd", 0.6538, 0.4197, 0.8832], ["Sc", 0.9151, 0.2794, 0.7088], ["Sc", 0.8387, 0.5339, 0.9466], ["O", 0.5244, 0.029, 0.9646], ["Nd", 0.3041, 0.266, 0.9291], ["O", 0.1193, 0.6344, 0.6843], ["Sc", 0.8256, 0.3888, 0.763], ["O", 0.5991, 0.4716, 0.684], ["O", 0.1711, 0.346, 0.6305], ["Nd", 0.9434, 0.7372, 0.742], ["O", 0.4756, 0.459, 0.8999], ["Nd", 0.65, 0.8346, 0.7821], ["O", 0.769, 0.0441, 0.8497], ["Nd", 0.0782, 0.1843, 0.7612], ["O", 0.263, 0.1988, 0.6783], ["O", 0.0207, 0.3002, 0.8437], ["Nd", 0.2613, 0.4054, 0.8443], ["O", 0.7979, 0.3434, 0.6847], ["Nd", 0.057, 0.4138, 0.9234], ["O", 0.8845, 0.6722, 0.9122], ["Sc", 0.4134, 0.4301, 0.7751], ["Sc", 0.7038, 0.4853, 0.8132], ["O", 0.3912, 0.8555, 0.6922], ["O", 0.5723, 0.7234, 0.6866], ["O", 0.9894, 0.0073, 0.9633], ["O", 0.6721, 0.8354, 0.9641], ["Nd", 0.1611, 0.6957, 0.8002], ["Sc", 0.5128, 0.8443, 0.6597], ["Sc", 0.6854, 0.2028, 0.9376], ["Sc", 0.2922, 0.745, 0.8656], ["O", 0.5103, 0.1756, 0.6757], ["O", 0.5082, 0.9968, 0.6315], ["Nd", 0.494, 0.6576, 0.9299], ["Sc", 0.6587, 0.6574, 0.6539], ["O", 0.1479, 0.2945, 0.8957], ["O", 0.4191, 0.5279, 0.7379], ["O", 0.0744, 0.9699, 0.7544], ["O", 0.4453, 0.9468, 0.8607], ["O", 0.5004, 0.4956, 0.6297], ["O", 0.763, 0.3161, 0.8032], ["Sc", 0.6357, 0.0367, 0.8819], ["O", 0.8217, 0.3945, 0.9158], ["O", 0.3359, 0.1487, 0.9649], ["O", 0.5986, 0.5825, 0.7943], ["O", 0.6562, 0.8204, 0.6308], ["O", 0.7926, 0.5899, 0.8482], ["O", 0.5949, 0.8976, 0.9132], ["Sc", 0.5436, 0.0003, 0.7214], ["O", 0.8394, 0.176, 0.6311], ["Sc", 0.4544, 0.3142, 0.6556], ["O", 0.3397, 0.6872, 0.9634], ["Nd", 0.2694, 0.9768, 0.6689], ["O", 0.8374, 0.7534, 0.6892], ["O", 0.4899, 0.4894, 0.9634], ["Sc", 0.8482, 0.1951, 0.8192], ["O", 0.72, 0.2126, 0.7346], ["O", 0.2669, 0.6437, 0.9033], ["O", 0.1781, 0.7723, 0.7498], ["O", 0.3391, 0.1521, 0.628], ["Nd", 0.2659, 0.644, 0.7235], ["Sc", 0.8107, 0.9992, 0.9364], ["O", 0.7072, 0.4783, 0.7384], ["Sc", 0.0083, 0.8608, 0.937], ["O", 0.2335, 0.394, 0.794], ["Nd", 0.3341, 0.0729, 0.8407], ["O", 0.0166, 0.0263, 0.6334], ["O", 0.3452, 0.6754, 0.6319], ["O", 0.3009, 0.6325, 0.8334], ["O", 0.0082, 0.4063, 0.7445], ["O", 0.6727, 0.3465, 0.9651], ["O", 0.1036, 0.373, 0.685], ["Nd", 0.341, 0.8911, 0.9315], ["O", 0.3188, 0.2181, 0.7702], ["Sc", 0.6057, 0.5976, 0.7181], ["Sc", 0.0893, 0.1912, 0.6638], ["O", 0.9572, 0.1083, 0.7073], ["O", 0.1518, 0.8345, 0.9647], ["O", 0.1714, 0.3426, 0.9614]]}, "structure_after_r2scan": {"lattice_angstrom": [[9.228, 5.328, 0.0], [-9.228, 5.328, 0.0], [0.0, 0.0, 46.073]], "sites_fractional": [["Si", 0.0003, 0.4975, 0.5937], ["Si", 0.165, 0.8291, 0.596], ["Si", 0.0027, 0.0015, 0.5976], ["Si", 0.1687, 0.3327, 0.5945], ["Si", 0.3359, 0.6664, 0.5957], ["Si", 0.3336, 0.1599, 0.5932], ["Si", 0.4988, 0.496, 0.5938], ["Si", 0.6677, 0.831, 0.5948], ["Si", 0.5003, 0.9968, 0.5954], ["Si", 0.6673, 0.3333, 0.5948], ["Si", 0.8338, 0.6662, 0.5937], ["Si", 0.8366, 0.1658, 0.5956], ["C", 0.1683, 0.6646, 0.5816], ["C", 0.3334, 0.9936, 0.581], ["C", 0.1678, 0.1655, 0.5816], ["C", 0.3343, 0.5001, 0.5814], ["C", 0.5013, 0.8319, 0.5817], ["C", 0.5002, 0.3308, 0.5807], ["C", 0.6659, 0.6643, 0.5808], ["C", 0.8348, 0.9982, 0.5824], ["C", 0.6674, 0.1653, 0.5821], ["C", 0.8341, 0.499, 0.581], ["C", 0.0009, 0.8343, 0.5821], ["C", 0.0013, 0.3314, 0.581], ["Si", 0.1673, 0.6666, 0.5405], ["Si", 0.3333, 0.9983, 0.5402], ["Si", 0.1662, 0.1661, 0.5405], ["Si", 0.3333, 0.5002, 0.5402], ["Si", 0.4999, 0.833, 0.5404], ["Si", 0.5001, 0.3329, 0.5399], ["Si", 0.6664, 0.6664, 0.54], ["Si", 0.8338, 0.9996, 0.5408], ["Si", 0.6665, 0.1662, 0.5406], ["Si", 0.8334, 0.4997, 0.54], ["Si", 0.0004, 0.8342, 0.5408], ["Si", 0.0001, 0.3327, 0.5402], ["C", 0.1667, 0.5, 0.5266], ["C", 0.3333, 0.8333, 0.5266], ["C", 0.1667, 1.0, 0.5266], ["C", 0.3333, 0.3333, 0.5266], ["C", 0.5, 0.6667, 0.5266], ["C", 0.5, 0.1667, 0.5266], ["C", 0.6667, 0.5, 0.5266], ["C", 0.8333, 0.8333, 0.5266], ["C", 0.6667, 1.0, 0.5266], ["C", 0.8333, 0.3333, 0.5266], ["C", 0.0, 0.6667, 0.5266], ["C", 0.0, 0.1667, 0.5266], ["Si", 0.1667, 0.5, 0.4855], ["Si", 0.3333, 0.8333, 0.4855], ["Si", 0.1667, 1.0, 0.4855], ["Si", 0.3333, 0.3333, 0.4855], ["Si", 0.5, 0.6667, 0.4855], ["Si", 0.5, 0.1667, 0.4855], ["Si", 0.6667, 0.5, 0.4855], ["Si", 0.8333, 0.8333, 0.4855], ["Si", 0.6667, 1.0, 0.4855], ["Si", 0.8333, 0.3333, 0.4855], ["Si", 0.0, 0.6667, 0.4855], ["Si", 0.0, 0.1667, 0.4855], ["C", 0.1667, 0.6667, 0.4718], ["C", 0.3333, 0.0, 0.4718], ["C", 0.1667, 0.1667, 0.4718], ["C", 0.3333, 0.5, 0.4718], ["C", 0.5, 0.8333, 0.4718], ["C", 0.5, 0.3333, 0.4718], ["C", 0.6667, 0.6667, 0.4718], ["C", 0.8333, 0.0, 0.4718], ["C", 0.6667, 0.1667, 0.4718], ["C", 0.8333, 0.5, 0.4718], ["C", 0.0, 0.8333, 0.4718], ["C", 0.0, 0.3333, 0.4718], ["Si", 0.1667, 0.6667, 0.4308], ["Si", 0.3333, 0.0, 0.4308], ["Si", 0.1667, 0.1667, 0.4308], ["Si", 0.3333, 0.5, 0.4308], ["Si", 0.5, 0.8333, 0.4308], ["Si", 0.5, 0.3333, 0.4308], ["Si", 0.6667, 0.6667, 0.4308], ["Si", 0.8333, 0.0, 0.4308], ["Si", 0.6667, 0.1667, 0.4308], ["Si", 0.8333, 0.5, 0.4308], ["Si", 0.0, 0.8333, 0.4308], ["Si", 0.0, 0.3333, 0.4308], ["C", 1.0, 0.5, 0.4173], ["C", 0.1667, 0.8333, 0.4173], ["C", 0.0, 0.0, 0.4173], ["C", 0.1667, 0.3333, 0.4173], ["C", 0.3333, 0.6667, 0.4173], ["C", 0.3333, 0.1667, 0.4173], ["C", 0.5, 0.5, 0.4173], ["C", 0.6667, 0.8333, 0.4173], ["C", 0.5, 1.0, 0.4173], ["C", 0.6667, 0.3333, 0.4173], ["C", 0.8333, 0.6667, 0.4173], ["C", 0.8333, 0.1667, 0.4173], ["Si", 1.0, 0.5, 0.3762], ["Si", 0.1667, 0.8333, 0.3762], ["Si", 0.0, 0.0, 0.3762], ["Si", 0.1667, 0.3333, 0.3762], ["Si", 0.3333, 0.6667, 0.3762], ["Si", 0.3333, 0.1667, 0.3762], ["Si", 0.5, 0.5, 0.3762], ["Si", 0.6667, 0.8333, 0.3762], ["Si", 0.5, 1.0, 0.3762], ["Si", 0.6667, 0.3333, 0.3762], ["Si", 0.8333, 0.6667, 0.3762], ["Si", 0.8333, 0.1667, 0.3762], ["C", 0.1667, 0.6667, 0.3625], ["C", 0.3333, 0.0, 0.3625], ["C", 0.1667, 0.1667, 0.3625], ["C", 0.3333, 0.5, 0.3625], ["C", 0.5, 0.8333, 0.3625], ["C", 0.5, 0.3333, 0.3625], ["C", 0.6667, 0.6667, 0.3625], ["C", 0.8333, 0.0, 0.3625], ["C", 0.6667, 0.1667, 0.3625], ["C", 0.8333, 0.5, 0.3625], ["C", 0.0, 0.8333, 0.3625], ["C", 0.0, 0.3333, 0.3625], ["H", 0.1667, 0.6667, 0.3393], ["H", 0.3333, 0.0, 0.3393], ["H", 0.1667, 0.1667, 0.3393], ["H", 0.3333, 0.5, 0.3393], ["H", 0.5, 0.8333, 0.3393], ["H", 0.5, 0.3333, 0.3393], ["H", 0.6667, 0.6667, 0.3393], ["H", 0.8333, 0.0, 0.3393], ["H", 0.6667, 0.1667, 0.3393], ["H", 0.8333, 0.5, 0.3393], ["H", 0.0, 0.8333, 0.3393], ["H", 0.0, 0.3333, 0.3393], ["Si", 0.0001, 0.5031, 0.0001], ["Si", 0.1628, 0.8342, 0.0004], ["Si", 0.9976, 0.0024, 0.9991], ["Si", 0.1662, 0.3366, 0.9984], ["Si", 0.3336, 0.6718, 0.9992], ["Si", 0.3317, 0.1616, 0.9992], ["Si", 0.4952, 0.4969, 0.9993], ["Si", 0.6644, 0.8314, 0.9999], ["Si", 0.5021, 0.0038, 0.0], ["Si", 0.6631, 0.3342, 0.0012], ["Si", 0.8339, 0.6745, 0.0022], ["Si", 0.8321, 0.168, 0.9999], ["C", 0.1658, 0.6684, 0.0134], ["C", 0.3326, 0.998, 0.0137], ["C", 0.1661, 0.1688, 0.0121], ["C", 0.3314, 0.5025, 0.0127], ["C", 0.5006, 0.836, 0.0133], ["C", 0.4961, 0.3317, 0.0135], ["C", 0.6624, 0.6648, 0.0137], ["C", 0.8313, 0.0008, 0.0131], ["C", 0.6675, 0.1697, 0.0139], ["C", 0.8324, 0.503, 0.0135], ["C", 0.0006, 0.8391, 0.0145], ["C", 0.9995, 0.3348, 0.0127], ["Si", 0.1668, 0.667, 0.0544], ["Si", 0.3332, 0.9994, 0.0545], ["Si", 0.1665, 0.167, 0.0539], ["Si", 0.3328, 0.5003, 0.0541], ["Si", 0.5, 0.8337, 0.0544], ["Si", 0.4989, 0.3329, 0.0545], ["Si", 0.6652, 0.6659, 0.0546], ["Si", 0.8329, 0.0, 0.0544], ["Si", 0.6668, 0.1669, 0.0548], ["Si", 0.8332, 0.5004, 0.0547], ["Si", 0.0005, 0.835, 0.055], ["Si", 0.0002, 0.3335, 0.0542], ["C", 0.1667, 0.5, 0.0682], ["C", 0.3333, 0.8333, 0.0682], ["C", 0.1667, 1.0, 0.0682], ["C", 0.3333, 0.3333, 0.0682], ["C", 0.5, 0.6667, 0.0682], ["C", 0.5, 0.1667, 0.0682], ["C", 0.6667, 0.5, 0.0682], ["C", 0.8333, 0.8333, 0.0682], ["C", 0.6667, 1.0, 0.0682], ["C", 0.8333, 0.3333, 0.0682], ["C", 0.0, 0.6667, 0.0682], ["C", 0.0, 0.1667, 0.0682], ["Si", 0.1667, 0.5, 0.1093], ["Si", 0.3333, 0.8333, 0.1093], ["Si", 0.1667, 1.0, 0.1093], ["Si", 0.3333, 0.3333, 0.1093], ["Si", 0.5, 0.6667, 0.1093], ["Si", 0.5, 0.1667, 0.1093], ["Si", 0.6667, 0.5, 0.1093], ["Si", 0.8333, 0.8333, 0.1093], ["Si", 0.6667, 1.0, 0.1093], ["Si", 0.8333, 0.3333, 0.1093], ["Si", 0.0, 0.6667, 0.1093], ["Si", 0.0, 0.1667, 0.1093], ["C", 0.1667, 0.6667, 0.123], ["C", 0.3333, 0.0, 0.123], ["C", 0.1667, 0.1667, 0.123], ["C", 0.3333, 0.5, 0.123], ["C", 0.5, 0.8333, 0.123], ["C", 0.5, 0.3333, 0.123], ["C", 0.6667, 0.6667, 0.123], ["C", 0.8333, 0.0, 0.123], ["C", 0.6667, 0.1667, 0.123], ["C", 0.8333, 0.5, 0.123], ["C", 0.0, 0.8333, 0.123], ["C", 0.0, 0.3333, 0.123], ["Si", 0.1667, 0.6667, 0.164], ["Si", 0.3333, 0.0, 0.164], ["Si", 0.1667, 0.1667, 0.164], ["Si", 0.3333, 0.5, 0.164], ["Si", 0.5, 0.8333, 0.164], ["Si", 0.5, 0.3333, 0.164], ["Si", 0.6667, 0.6667, 0.164], ["Si", 0.8333, 0.0, 0.164], ["Si", 0.6667, 0.1667, 0.164], ["Si", 0.8333, 0.5, 0.164], ["Si", 0.0, 0.8333, 0.164], ["Si", 0.0, 0.3333, 0.164], ["C", 1.0, 0.5, 0.1775], ["C", 0.1667, 0.8333, 0.1775], ["C", 0.0, 0.0, 0.1775], ["C", 0.1667, 0.3333, 0.1775], ["C", 0.3333, 0.6667, 0.1775], ["C", 0.3333, 0.1667, 0.1775], ["C", 0.5, 0.5, 0.1775], ["C", 0.6667, 0.8333, 0.1775], ["C", 0.5, 1.0, 0.1775], ["C", 0.6667, 0.3333, 0.1775], ["C", 0.8333, 0.6667, 0.1775], ["C", 0.8333, 0.1667, 0.1775], ["Si", 1.0, 0.5, 0.2186], ["Si", 0.1667, 0.8333, 0.2186], ["Si", 0.0, 0.0, 0.2186], ["Si", 0.1667, 0.3333, 0.2186], ["Si", 0.3333, 0.6667, 0.2186], ["Si", 0.3333, 0.1667, 0.2186], ["Si", 0.5, 0.5, 0.2186], ["Si", 0.6667, 0.8333, 0.2186], ["Si", 0.5, 1.0, 0.2186], ["Si", 0.6667, 0.3333, 0.2186], ["Si", 0.8333, 0.6667, 0.2186], ["Si", 0.8333, 0.1667, 0.2186], ["C", 0.1667, 0.6667, 0.2323], ["C", 0.3333, 0.0, 0.2323], ["C", 0.1667, 0.1667, 0.2323], ["C", 0.3333, 0.5, 0.2323], ["C", 0.5, 0.8333, 0.2323], ["C", 0.5, 0.3333, 0.2323], ["C", 0.6667, 0.6667, 0.2323], ["C", 0.8333, 0.0, 0.2323], ["C", 0.6667, 0.1667, 0.2323], ["C", 0.8333, 0.5, 0.2323], ["C", 0.0, 0.8333, 0.2323], ["C", 0.0, 0.3333, 0.2323], ["H", 0.1667, 0.6667, 0.2555], ["H", 0.3333, 0.0, 0.2555], ["H", 0.1667, 0.1667, 0.2555], ["H", 0.3333, 0.5, 0.2555], ["H", 0.5, 0.8333, 0.2555], ["H", 0.5, 0.3333, 0.2555], ["H", 0.6667, 0.6667, 0.2555], ["H", 0.8333, 0.0, 0.2555], ["H", 0.6667, 0.1667, 0.2555], ["H", 0.8333, 0.5, 0.2555], ["H", 0.0, 0.8333, 0.2555], ["H", 0.0, 0.3333, 0.2555], ["Nd", 0.9457, 0.7892, 0.8704], ["Sc", 0.7937, 0.8948, 0.7015], ["O", 0.1418, 0.8639, 0.9052], ["O", 0.1615, 0.8222, 0.6311], ["O", 0.2931, 0.9422, 0.8006], ["Nd", 0.8895, 0.5601, 0.6657], ["O", 0.8396, 0.0405, 0.7876], ["O", 0.8452, 0.6914, 0.9669], ["O", 0.9078, 0.9363, 0.9065], ["Sc", 0.1596, 0.5109, 0.654], ["O", 0.823, 0.1416, 0.9071], ["O", 0.4294, 0.0789, 0.729], ["O", 0.1183, 0.7682, 0.8455], ["Sc", 0.2768, 0.0024, 0.7604], ["Sc", 0.6071, 0.2807, 0.7124], ["O", 0.8219, 0.661, 0.6292], ["O", 0.9074, 0.5785, 0.7831], ["O", 0.6824, 0.0088, 0.6852], ["O", 0.0905, 0.0426, 0.8543], ["O", 0.7424, 0.7759, 0.7396], ["O", 0.5048, 0.2995, 0.8406], ["O", 0.4932, 0.8297, 0.7517], ["O", 0.6655, 0.3354, 0.6308], ["Sc", 0.6859, 0.1762, 0.654], ["O", 0.5441, 0.1504, 0.9032], ["O", 0.8288, 0.1662, 0.9636], ["O", 0.9935, 0.5057, 0.9643], ["O", 0.0004, 0.4956, 0.6296], ["Sc", 0.9614, 0.1101, 0.8763], ["Nd", 0.6416, 0.4081, 0.885], ["Sc", 0.9135, 0.2658, 0.7098], ["Sc", 0.827, 0.5195, 0.9462], ["O", 0.5152, 0.0201, 0.9645], ["Nd", 0.3036, 0.2818, 0.9323], ["O", 0.1052, 0.617, 0.6862], ["Sc", 0.8228, 0.3749, 0.7638], ["O", 0.606, 0.4665, 0.6832], ["O", 0.1728, 0.344, 0.6304], ["Nd", 0.9411, 0.7146, 0.7408], ["O", 0.4721, 0.4578, 0.9017], ["Nd", 0.6455, 0.8033, 0.7805], ["O", 0.7434, 0.0188, 0.8506], ["Nd", 0.0604, 0.1519, 0.7619], ["O", 0.2641, 0.1883, 0.678], ["O", 0.9982, 0.2678, 0.844], ["Nd", 0.2373, 0.3878, 0.8451], ["O", 0.795, 0.3311, 0.6856], ["Nd", 0.0374, 0.3887, 0.9249], ["O", 0.8434, 0.6472, 0.9117], ["Sc", 0.3936, 0.4086, 0.7747], ["Sc", 0.6773, 0.4493, 0.8153], ["O", 0.3883, 0.8382, 0.6921], ["O", 0.5826, 0.7173, 0.6868], ["O", 0.9846, 0.9977, 0.963], ["O", 0.6655, 0.824, 0.9643], ["Nd", 0.1467, 0.6902, 0.8014], ["Sc", 0.5145, 0.8357, 0.6596], ["Sc", 0.6725, 0.1885, 0.9379], ["Sc", 0.2452, 0.7172, 0.8691], ["O", 0.5115, 0.1678, 0.6757], ["O", 0.5063, 0.9905, 0.632], ["Nd", 0.4853, 0.6525, 0.9308], ["Sc", 0.6601, 0.6503, 0.6531], ["O", 0.1376, 0.2774, 0.8961], ["O", 0.4125, 0.5204, 0.7382], ["O", 0.0626, 0.9419, 0.7562], ["O", 0.4087, 0.9146, 0.8672], ["O", 0.4996, 0.4896, 0.6299], ["O", 0.7505, 0.2945, 0.8033], ["Sc", 0.6154, 0.0185, 0.8826], ["O", 0.8149, 0.3816, 0.9157], ["O", 0.3307, 0.1458, 0.9642], ["O", 0.5798, 0.554, 0.7953], ["O", 0.6569, 0.8147, 0.6308], ["O", 0.7742, 0.5655, 0.8486], ["O", 0.5818, 0.8879, 0.915], ["Sc", 0.5421, 0.9817, 0.722], ["O", 0.8399, 0.1713, 0.6309], ["Sc", 0.4583, 0.3075, 0.6555], ["O", 0.3392, 0.6869, 0.9637], ["Nd", 0.2791, 0.9727, 0.6675], ["O", 0.8545, 0.7463, 0.69], ["O", 0.4821, 0.4854, 0.9637], ["Sc", 0.8262, 0.163, 0.8193], ["O", 0.7159, 0.197, 0.7352], ["O", 0.2469, 0.6203, 0.9065], ["O", 0.177, 0.7566, 0.7505], ["O", 0.3408, 0.1476, 0.628], ["Nd", 0.2599, 0.6333, 0.7242], ["Sc", 0.8037, 0.9882, 0.9372], ["O", 0.7038, 0.4642, 0.7381], ["Sc", 0.9949, 0.8423, 0.9367], ["O", 0.2159, 0.3595, 0.7956], ["Nd", 0.308, 0.0438, 0.8441], ["O", 0.0135, 0.0201, 0.633], ["O", 0.3422, 0.6683, 0.6323], ["O", 0.2568, 0.6053, 0.8361], ["O", 0.0057, 0.3905, 0.7454], ["O", 0.6655, 0.3373, 0.9651], ["O", 0.0973, 0.3573, 0.6846], ["Nd", 0.3301, 0.8704, 0.9323], ["O", 0.3067, 0.203, 0.7653], ["Sc", 0.5985, 0.58, 0.7183], ["Sc", 0.0948, 0.1865, 0.662], ["O", 0.9512, 0.0937, 0.7129], ["O", 0.1508, 0.8332, 0.9647], ["O", 0.1647, 0.3408, 0.9621]]}, "definitions": "The barrier for holes is the channel's valence edge less the insulator's, and that for electrons is the insulator's conduction edge less the channel's. By our own rule, the glass's valence edge passes over one filled level for every 20 anions, which in oxides usually puts it 0.2 to 0.7 eV under the highest, and with nitrogen can put it further. Its conduction edge passes over up to as many empty levels that are spread over fewer than ten atoms.", "run_times": ["r²SCAN and HSE06 on the channel's crystal in our DFT code (8 atoms): 8 s on 16 vCPUs (Intel Xeon).", "melt, quench and vibrations of the glass with PET-MAD, 6 runs (100 atoms): 1,866 to 2,410 s each on 4 vCPUs (AMD EPYC).", "r²SCAN relaxation of the glass in our DFT code, 6 runs (100 atoms): 158 to 537 s each on 16 vCPUs (AMD EPYC).", "levels of the glass in our DFT code, once with HSE06 and twice with dielectric-dependent PBE0, 6 runs (100 atoms): 248 to 1,832 s each on 16 vCPUs (AMD EPYC, Intel Xeon).", "melt and quench of the insulator on the channel with PET-MAD, 10 runs (275 atoms): 833 to 2,153 s each on 16 vCPUs (AMD EPYC, Intel Xeon).", "r²SCAN relaxation of the stack in our DFT code, 10 runs (371 atoms): 246 to 1,046 s each on 16 vCPUs (AMD EPYC, Intel Xeon)."]}